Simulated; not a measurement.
{"formula": "Pd2AgAu", "space_group": "R3m", "property": "relaxed structure and formation energy", "method": {"name": "r²SCAN", "program": "dft", "known_error": "On alloys and other crystals with few anions or none in our tests, it missed measured formation enthalpies by 0.05 eV per atom and volumes by 1.5% on average. Its competing phases and elements may have used any of our builds. Put on one zero, their energies agreed within 0.13 meV per atom in nine of ten, but about one magnetic run in fifty ended in another state."}, "notes": ["A learned potential took the relaxation's first steps, and DFT finished it. No distortion of lower symmetry was looked for, except any that an order of spins or orbitals brings, so the crystal may be unstable against one.", "The values with spin–orbit coupling rest on a further run, with no atom moved. All the others leave it out.", "The hull is built from a list of measured and predicted phases of these elements, in the same method. Most of those were relaxed by a learned potential and then loosely by DFT, which in a few left the potential's cell as it was.", "In our tests the cohesive energies of 22 transition metals missed by 0.4 eV per atom on average, and a compound carries its elements' errors in proportion.", "The states at the Fermi level are averaged over about 0.1 eV.", "A label such as Pd1 counts that element's sites, in the structure's order.", "The formation energy is relative to fcc Pd (ferromagnetic in r²SCAN, unlike the real metal; the moments lower that metal by about 10 meV per Pd atom), fcc Ag and fcc Au.", "The relaxed crystal is itself among the listed phases, one from the Materials Project.", "This is the lowest state found from seven collinear starts."], "structure": {"cell": {"a": 2.834, "c": 27.779}, "sites": [["Pd", "3a", 0, 0, 0], ["Pd", "3a", 0, 0, 0.2528], ["Ag", "3a", 0, 0, 0.5038], ["Au", "3a", 0, 0, 0.7502]], "relaxed_in": "r²SCAN", "before_relaxation": {"source": "a calculated one from the Materials Project", "space_group": "R3m", "cell": {"a": 2.836, "c": 27.802}, "sites": [["Pd", "3a", 0, 0, 0], ["Pd", "3a", 0, 0, 0.2528], ["Ag", "3a", 0, 0, 0.5037], ["Au", "3a", 0, 0, 0.7502]]}}, "values": {"formation_energy_eV_per_atom": -0.049, "energy_above_hull_meV_per_atom": 55, "cohesive_energy_eV_per_atom": 3.67, "band_gap_eV": 0.0, "states_at_fermi_level_per_eV_per_atom": 0.7, "unenhanced_sommerfeld_coefficient_mJ_per_K2_per_mol_of_atoms": 1.65, "density_g_per_cm3": 13.35, "volume_Å3_per_atom": 16.1, "magnetic_order": "none", "formation_energy_with_spin_orbit_eV_per_atom": -0.054, "band_gap_with_spin_orbit_eV": 0.0, "states_at_fermi_level_with_spin_orbit_per_eV_per_atom": 0.68, "dimensions_of_bonding": 3, "is_polar": true, "nearest_neighbours_Å": {"Pd–Pd": 2.77, "Pd–Ag": 2.81, "Au–Au": 2.83}, "neighbours": {"Pd1": "9 Pd (3 at 2.77 and 6 at 2.83 Å) and 3 Au at 2.84 Å [cuboctahedron]", "Pd2": "9 Pd (3 at 2.77 and 6 at 2.83 Å) and 3 Ag at 2.81 Å [cuboctahedron]", "Ag": "3 Pd at 2.81 Å, 6 Ag at 2.83 Å and 3 Au at 2.92 Å [cuboctahedron]", "Au": "6 Au at 2.83 Å, 3 Pd at 2.84 Å and 3 Ag at 2.92 Å [cuboctahedron]"}, "lowest_mixture_of_other_formulas": [{"formula": "Pd5Ag2Au4", "space_group": "P-1", "share_of_atoms": 0.611, "formation_energy_eV_per_atom": -0.114, "structure_is_from": "Alexandria"}, {"formula": "Pd6Ag5Au", "space_group": "C2/m", "share_of_atoms": 0.333, "formation_energy_eV_per_atom": -0.084, "structure_is_from": "OQMD"}, {"formula": "Pd", "share_of_atoms": 0.056}], "energy_above_that_mixture_meV_per_atom": 49}, "notes_on_the_results": {"notes": ["The crystal lies 55 meV per atom above another structure of this formula, one built by analogy with a form of LiPd₂Au, in space group Imma. That structure has a formation energy of −0.104 eV per atom and 16.1 Å³ per atom, and is listed with 8 atoms in its primitive cell. On its own mesh of k-points, that structure's gap is zero in r²SCAN."]}, "run_times": {"relaxation_and_ground_state": ["The learned potential PET-MAD, first guess at the structure, which DFT may not use (4 atoms): 12 s on 4 vCPUs (Intel Xeon).", "r²SCAN single point, 11 runs: from 4 s (4 atoms, 128 k-points, spin-polarised) to 86 s (8 atoms, 392 k-points, spin-polarised, light settings) on 4 vCPUs, summing to 3.7 min.", "r²SCAN relaxation, 6 runs (4 atoms): from 24 s (675 k-points, 6 steps) to 1.8 min (3,456 k-points, spin-polarised, 5 steps) on 4 vCPUs, summing to 6.2 min.", "r²SCAN single point with band energies (4 atoms, 784 k-points, bands at 338 k-points): 13 s on 4 vCPUs (AMD EPYC 9R45).", "r²SCAN single point with density of states (4 atoms, 2,000 k-points): 36 s on 4 vCPUs (Intel Xeon Platinum 8375C).", "r²SCAN+SOC single point with density of states (4 atoms, 2,000 k-points): 60 s on 4 vCPUs (AMD EPYC 9R45).", "Together these used 48 vCPU-minutes."]}}